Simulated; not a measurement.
{"step": "SiBrN(CH3)2* → N(CH3)2* + SiBr*", "face": "C54-TiSi₂(131)", "about": "Part of a network of reactions for the thermal atomic layer deposition of TiSi2 on itself. The slab was cut from the crystal at rev-vdW-DF2's lattice (a = 4.805, b = 8.267, c = 8.541 Å), and is 7.5 Å thick, with its lowest 50% of atoms held and Si and Ti outermost. In rev-vdW-DF2 its surface energy is 10% above that of the lowest face that was tried, (111), at chemical potentials midway between those of the film's equilibria with its two neighbouring solids. In rev-vdW-DF2's tests of this slab with Cl, CO and an adatom, a finer k-mesh than the energies' moved an energy of adsorption by up to 0.01 eV (0.8%), a wider cell (where the site was the same) by 0.008 eV (0.5%), and more held layers by 0.01 eV (0.7%), where the percentages are of those energies' mean size. By rev-vdW-DF2's static energies this ending would take up more Si even at the film's Si-poor limit, so a lone fragment here binds to a face that would probably be partly covered. The film is taken to be this form of the crystal, though it may grow in another, or be amorphous.", "method": "Plane-wave PAW DFT in our DFT code. rev-vdW-DF2 made the structures and vibrations, from starts that learned potentials proposed, and r²SCAN+rVV10, optB88-vdW and RPBE are single points on those structures. optB88-vdW is close kin to rev-vdW-DF2, so their agreement shows little, and RPBE has no dispersion, so it binds large fragments too weakly. A star marks what is adsorbed. Each fragment is alone in its cell on a clean face, where a film that grows is crowded and rough. Energies are electronic, with no zero-point energy unless they say so. The slab is Ti24Si48, with its lowest 36 atoms held, in a cell of 1.11 nm² by 25 Å, with a dipole correction. Its k-mesh is 2×2 shifted for structures and 3×3 shifted for energies, which are extrapolated from a Gaussian smearing of 0.2 eV. Each energy had a search for lower electronic states. rev-vdW-DF2's also tested for a magnet, and the other methods have spin only where it found one. Wavenumbers are with the slab held still, so by the reduced mass the stretch of a bond to one of its atoms is too low, by up to about half where that atom is much the lighter. Reactants and products are each at their lowest found, and apart, from runs that aren't among those timed here. Atoms count as bonded within 1.22 times the sum of their covalent radii plus 0.1 Å, and hollows of different stacking aren't told apart.", "search": "The learned potential PET-MAD began 18 scans and 40 guesses with the bonds half made, and refined the lowest, which it also tried at 24 other places. Another learned potential climbed from 32 copies of the lowest tops. DFT tried 2 of the lowest paths, and a lower one may exist. Moves between sites and conformers are taken to be faster than the step. One calculator jumped between all these structures, which is the likely cause of any warning on its trajectory's energy.", "known_errors": ["Against 15 barriers of small molecules on Ru, Rh, Ir and NiAl, derived from measurements (three are those of functionals that match molecular beams, one of them RPBE), the mean absolute error was 0.41 eV (46% of the mean size) in rev-vdW-DF2, 0.50 (55%) in r²SCAN+rVV10, 0.35 (39%) in optB88-vdW and 0.16 (18%) in RPBE. On average rev-vdW-DF2 put the 7 from the gas 0.56 eV (77%) too low, the 5 splittings on the surface 0.29 eV (31%) too low and the 3 recombinations 0.28 eV (22%) too high. In rev-vdW-DF2, 29 differences between them of over 0.2 eV (0.87 on average) were 58% off, and 86% had the right sign. So rev-vdW-DF2 missed our pass mark (0.2 eV and 25%, with differences under 50% off and 85% right in sign). RPBE met it. Trends between faces are barely tested. No measured case had a halogen, a precursor or a large ligand, or was on Mo or a silicide.", "A random 162 steps were searched again on PET-MAD alone, about three times as hard and from another seed. In rev-vdW-DF2 its top was over 0.1 eV lower (about 14% of a typical barrier) in 24, and that much higher in 11. Only 10 of the lower ones were converged saddles that lead to the products, and those were at most 0.5 eV lower.", "As a test of the program alone, VASP made r²SCAN+rVV10 single points on the same structures for 1099 steps of smaller fragments without spin. Its barriers differed from our DFT code's by a mean 0.004 eV (0.6% of their mean size), and by at most 0.03."], "outcome": "On the lowest proposed path DFT couldn't converge this step's saddle, so the barrier is only an estimate, which may be too high or too low. The top is no stationary point: DFT relaxed it with its reacting coordinates held where PET-MAD's path was highest, and with springs on any other bond within the adsorbate that was about to part. ", "reaction_energy_eV": {"rev-vdW-DF2": 0.24, "r²SCAN+rVV10": 0.37, "optB88-vdW": 0.18, "RPBE": 0.08, "range": "0.29 eV, 133% of their mean size (0.19 eV without RPBE)", "signs": "agree"}, "in_rev-vdW-DF2": {"apart": {"SiBrN(CH3)2*": "N to 1 Ti; Si to 2 Si and 2 Ti; Br to 1 Ti", "N(CH3)2*": "N to 1 Ti", "SiBr*": "Si to 1 Si and 2 Ti; Br to 1 Ti"}, "at_the_top": {"bonds_to_the_slab_Å": {"N5–Ti(s)": [2.07], "Si10–Si(s)": [2.43, 2.55], "Si10–Ti(s)": [2.82], "Br11–Ti(s)": [2.46]}, "own_bonds_Å": {"C1–N5": 1.48, "N5–C6": 1.48, "N5–Si10": 2.13, "Si10–Br11": 2.79}, "bader_charge_e": -0.59, "bader_charges_e": {"C1": 0.3, "N5": -1.23, "C6": 0.3, "Si10": 0.53, "Br11": -0.55}, "work_function_eV": {"clean": 4.38, "with_it": 4.38}, "d_band_centre_of_the_bonded_atoms_when_clean_eV": 0.95, "largest_move_of_a_slab_atom_Å": 0.15, "wavenumbers_cm-1": "86i 27 50 80 109 144 155 178 194 220 232 271 281 317 486 887 1008 1063 1090 1108 1198 1380 1403 1416 1427 1434 1443 2895 2903 2953 2957 3011 3015", "structure_Å": "C1 0.00 0.00 2.79; H2 1.01 0.43 2.89; H3 -0.63 0.72 2.24; H4 -0.42 -0.14 3.80; N5 0.08 -1.29 2.07; C6 0.73 -2.28 2.96; H7 0.75 -3.27 2.48; H8 0.17 -2.36 3.91; H9 1.76 -1.97 3.17; Si10 -1.85 -2.01 1.56; Br11 -3.21 -4.25 2.50; Ti(s) 0.43 -1.35 0.04; Si(s) -1.10 -3.33 -0.48; Si(s) -2.20 -0.23 -0.06; Ti(s) -3.28 -4.58 0.07"}}, "notes": ["Another path has a saddle in rev-vdW-DF2, at +1.18 eV from this top.", "In rev-vdW-DF2, r²SCAN+rVV10, optB88-vdW, RPBE the top lies below the reactants or the products, so the barrier is at least the rise to the higher of those."], "doubts": ["Some of these results are doubtful; see the notes after them."], "notes_on_the_results": {"doubts": ["SiBrN(CH3)2* has a pose 0.74 eV lower in rev-vdW-DF2 that counts as broken, though its Si–Br distance is only 3.14 Å, so its energy depends on where a bond is taken to end."]}, "run_times": ["a search for a fragment's poses with the learned potential PET-MAD (83 atoms): 550 s on 16 vCPUs (Intel Xeon).", "a search for a step's saddles with the learned potential PET-MAD (83 atoms): 1,932 s on 16 vCPUs (AMD EPYC).", "rev-vdW-DF2 search for a saddle and its ends in our DFT code, with the learned potential PET-MAD choosing the steps, 2 runs (83 atoms): 150 to 3,472 s each on 16 vCPUs (AMD EPYC, Intel Xeon).", "rev-vdW-DF2 relaxation of a slab in our DFT code (72 atoms): 31 s on 16 vCPUs (AMD EPYC).", "rev-vdW-DF2 single point on a slab in our DFT code, with a search for lower electronic states, 3 runs (72 to 83 atoms): 14 to 827 s each on 16 vCPUs (AMD EPYC, Intel Xeon).", "r²SCAN+rVV10 single point on a slab in our DFT code, with a search for lower electronic states, 2 runs (72 to 83 atoms): 104 to 107 s each on 16 vCPUs (AMD EPYC).", "optB88-vdW single point on a slab in our DFT code, with a search for lower electronic states, 2 runs (72 to 83 atoms): 31 to 78 s each on 16 vCPUs (AMD EPYC).", "RPBE single point on a slab in our DFT code, with a search for lower electronic states, 2 runs (72 to 83 atoms): 38 to 40 s each on 16 vCPUs (AMD EPYC, Intel Xeon).", "searches for saddles and their ends with a learned potential, and not DFT (83 atoms): 20 s on one shared H100.", "rev-vdW-DF2 force constants of an adsorbate by finite differences in our DFT code, 2 runs (83 atoms): 523 to 802 s each on 16 vCPUs (Intel Xeon)."]}